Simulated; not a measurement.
{"formula": "Ag3Sn", "space_group": "P-6m2", "property": "Bader charges", "method": {"name": "r²SCAN, with Bader's analysis of the density", "program": "our DFT code", "known_error": "In our tests on over 100 crystals, our DFT code's and VASP's mean charges of an element differed by 0.01 e in the median, and by about 0.3 e at most, in perchlorates, where our DFT code's match a calculation with all the electrons."}, "notes": ["Sites are numbered by element in the order of the structure's list, and are given only where an element's atoms differ by 0.05 e or more.", "A Bader charge is not an oxidation state: in a salt it's usually smaller, and in an alloy it also counts how the atoms share the space.", "Our own script averages the atoms' charges, and gives any maximum of the density on a bond between two like atoms of a non-metal or metalloid to those atoms.", "Electrons between the atoms, as in an electride, count as an atom's unless the density has a maximum there.", "The values leave out spin–orbit coupling.", "The remaining notes are on the crystal's structure and ground state.", "r²SCAN puts grey tin, the reference for Sn, about 0.1 eV per atom too far below white tin, the metal (against the real difference in Mehl et al., arXiv:2010.07168). So a metal's formation energy can be about 0.1 eV too high for each Sn atom, as our fit to measured intermetallics also finds, with a wide scatter. That changes its energy above the hull only where elemental Sn is a competing phase."], "caution": "The crystal's structure or ground state is in some doubt; see the notes after the results.", "values": {"mean_charges_e": {"Ag": -0.03, "Sn": 0.09}, "charges_of_unlike_sites_e": {"Ag1": 0.0, "Ag2": -0.05}, "mean_basin_volumes_Å3": {"Ag": 18.8, "Sn": 21.9}}, "structure": {"cell": {"a": 3.083, "c": 9.501}, "sites": [["Ag", "1a", 0, 0, 0], ["Ag", "2h", "1/3", "2/3", 0.2367], ["Sn", "1b", 0, 0, 0.5]], "relaxed_in": "r²SCAN", "starting_structure": "a calculated one from the Alexandria database"}, "ground_state": {"method": "r²SCAN", "program": "our DFT code", "energy_above_hull_meV_per_atom": 129, "magnetic_order": "none"}, "notes_on_the_results": {"notes": ["The remaining notes are on the crystal's structure and ground state.", "Another structure of this formula, one built by analogy in space group Cmcm, lies 110 meV per atom below the crystal.", "Another structure of this formula, a measured one (COD 9011118) in space group Pmmn, lies 108 meV per atom below the crystal."]}, "run_times": {"this_property": ["Our DFT code, r²SCAN single point with Bader charges (4 atoms, 3,388 k-points): 13 s on 4 vCPUs (AMD EPYC)."]}}